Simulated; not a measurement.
{"material": "amorphous SiO₂/largely crystalline HfO₂ with an oxide layer of 50% Nb and 50% Y", "family": "dipole layers between amorphous silica and largely crystalline hafnia", "design": {"dopant": "Nb", "codopant": "Y", "share": 50}, "added_cations_1e14_per_cm2": {"Nb": 3.63, "Y": 3.63}, "method": "Learned potentials made this structure. NEP89 quenched the two films, and PET-MAD relaxed them, and then, with every mass set to 25 u, melted the middle of the stack at 5000 K, held it at 3200 K for 4.5 ps, cooled it to 1400 K in 9 ps and then to 100 K, and relaxed it. r²SCAN at 500 eV (PAW, Γ point, dipole correction) then relaxed it for up to 12 steps, towards 0.12 eV/Å. Atoms tagged 0 stayed where the potentials put them, and those tagged 2 moved as one body. The undoped stacks' and crystalline oxides' values were calculated beforehand in the DFT code, with the same PAW files. A threshold shift is the vacuum step of a blank, which is the same stack with a layer of HfO₂, less this stack's.", "check_against_measurements": "This method missed its check: for six elements, differences between mean shifts were 0.32 V off, where 0.25 was allowed and predicting no change gives 0.44. That supports a large change's direction, and not its size. The other quantities are unchecked. No measured shift was compared for Nb. Measured with Y alone, in other stacks: −0.14 V for 0.1 nm of its oxide, and −0.22 V for 0.7 nm (Zheng et al., IEEE Transactions on Electron Devices, 2022).", "limits": "There is no silicon channel, gate metal or fixed charge, and the layer was put at the interface by hand. The potentials have no explicit long-range electrostatics. PET-MAD's energies favour large dipoles more than r²SCAN's do, so it probably exaggerates differences between layers. The slab's free faces can set its gap. The melt's height is fixed by an assumed volume for each oxide, which the added thickness mostly repeats.", "note": "This is one small glass. Its step scatters from glass to glass by 0.6 to 1.2 V, depending on the layer, so only the mean of many is a prediction. A state's shares are as the DFT code divides it among the atoms, and another division would give other shares.", "zero_of_the_shifts": "The blank only adds HfO₂ to HfO₂, which should shift nothing, yet its vacuum step lies 0.26 ± 0.05 V from that of the stack with no layer, for an unknown cause. So the zero of these shifts is unsure by about that much, and those from the blank were mostly more negative than the measured ones. This layer's mean shift is negative from the blank and positive from the stack with no layer, so the calculation doesn't show which way it moves a threshold.", "threshold_shift_of_all_cells_V": {"mean": -0.158, "standard_error": 0.061, "cells": 126, "mean_from_the_stack_with_no_layer": 0.104}, "r2SCAN": {"vacuum_step_hafnia_less_silica_eV": -0.816, "slab_gap_eV": 3.035, "highest_filled_state_shares": {"O": 0.93, "Si": 0.0, "Hf": 0.06, "Y": 0.01, "Nb": 0.0}, "lowest_empty_state_shares": {"O": 0.34, "Si": 0.01, "Hf": 0.01, "Y": 0.03, "Nb": 0.61}, "threshold_shift_V": -0.567, "largest_force_left_eV_per_angstrom": 0.073, "dopants": {"Nb": {"effective_coordination_number": 4.63, "oxygen_bond_angstrom": 1.936, "share_of_its_oxygens_on_Si": 0.41, "share_of_its_oxygens_on_Hf": 0.24}, "Y": {"effective_coordination_number": 5.72, "oxygen_bond_angstrom": 2.283, "share_of_its_oxygens_on_Si": 0.23, "share_of_its_oxygens_on_Hf": 0.73}}, "Si_O_Si_bridges": 43, "oxygens_on_one_Si": 10, "O_O_bonds": 0}, "structure_from_the_learned_potentials": {"cell_angstrom": [10.5, 10.5, 29.0], "elements": "O O O O O O O O Si O Si O O O Si O Si O O Si O Si O O Si Si Si O O O Si O O O Si O Si O O O Si O O O O O O O O Si Si Si Si O Si O O O O Si O O Si O Si O Si O O O Si Si Hf O O Hf Hf O O O O Hf O O O O O Hf O Hf O O O O Hf O O Hf O Hf O Hf O O O O O O Hf O O O O Hf Hf Hf O Hf O O Hf O O O Hf O Hf O O O Hf Hf O O Hf O Hf O O O Hf O Hf O O Y O O O O O Nb O Nb Y O O Nb O O O Y O Y O Nb O O", "tags": "001010101101101100101000000111100101010101101000101000101111001110101011212122221212212111121121211212122211222212112122112122122122112111121211111111111111111111111111", "positions_angstrom": [[5.346, 7.885, 5.322], [6.791, 5.822, 5.722], [6.408, 7.708, 9.658], [0.037, 2.566, 6.538], [6.496, 6.357, 12.047], [3.437, 4.273, 7.956], [8.621, 6.942, 10.87], [1.665, 0.792, 5.569], [2.536, 0.274, 11.064], [7.721, 9.853, 10.437], [1.586, 2.216, 6.332], [7.217, 5.114, 9.68], [1.365, 0.586, 9.938], [2.336, 8.826, 7.068], [7.744, 0.597, 9.356], [10.409, 2.363, 11.277], [7.77, 0.373, 6.17], [4.191, 5.452, 5.698], [6.558, 1.526, 9.904], [1.474, 7.513, 7.544], [2.269, 1.539, 12.103], [8.383, 5.905, 5.992], [7.542, 0.557, 7.766], [5.347, 9.317, 7.518], [9.937, 8.491, 5.782], [5.214, 8.133, 8.633], [2.143, 9.734, 5.707], [5.486, 9.219, 16.129], [2.202, 9.173, 11.277], [3.997, 8.425, 9.589], [10.378, 0.942, 10.522], [5.153, 6.782, 7.717], [8.458, 3.424, 7.857], [1.137, 3.89, 12.87], [2.932, 2.97, 8.771], [4.134, 0.377, 10.76], [5.375, 6.476, 6.12], [3.304, 0.181, 15.606], [8.534, 5.994, 7.617], [0.591, 4.963, 15.617], [9.028, 3.075, 6.359], [5.548, 2.171, 12.161], [9.861, 4.925, 9.632], [8.937, 9.77, 5.871], [7.671, 0.675, 12.73], [9.098, 7.178, 5.245], [3.725, 9.862, 5.266], [1.899, 6.135, 6.765], [9.282, 1.107, 9.374], [8.52, 4.809, 8.727], [8.4, 9.939, 11.945], [2.922, 4.879, 6.526], [5.168, 9.394, 5.889], [10.449, 7.977, 7.236], [6.382, 1.422, 13.379], [0.84, 8.941, 5.002], [6.86, 2.287, 14.704], [9.944, 10.322, 11.612], [8.386, 8.642, 12.887], [4.555, 9.841, 14.944], [6.382, 10.398, 5.456], [2.355, 1.893, 7.718], [2.728, 7.862, 10.389], [1.989, 3.364, 10.113], [5.128, 1.688, 10.63], [8.192, 1.866, 5.662], [1.405, 2.893, 11.608], [2.261, 3.598, 5.734], [1.777, 7.356, 9.142], [8.988, 4.465, 5.507], [9.825, 5.797, 10.994], [7.064, 6.519, 10.505], [3.917, 2.385, 23.572], [4.358, 6.595, 19.028], [2.628, 4.138, 23.942], [8.03, 9.326, 19.919], [1.251, 4.137, 22.472], [0.129, 9.388, 22.176], [7.909, 5.88, 21.982], [7.903, 9.382, 21.981], [3.984, 8.672, 14.011], [3.913, 9.385, 23.573], [2.49, 6.298, 14.148], [5.382, 5.886, 22.175], [5.068, 7.635, 23.993], [6.768, 4.022, 20.236], [2.655, 9.386, 21.99], [2.695, 1.923, 16.543], [4.221, 9.245, 18.529], [0.16, 4.114, 18.683], [8.403, 5.267, 14.552], [7.873, 7.634, 23.934], [4.051, 0.605, 20.214], [4.049, 1.743, 17.974], [1.25, 7.638, 22.474], [9.306, 3.924, 20.064], [2.622, 0.636, 23.944], [5.467, 0.423, 18.673], [1.775, 7.588, 20.141], [3.919, 5.885, 23.57], [6.935, 1.962, 17.829], [6.502, 4.137, 22.467], [6.685, 0.724, 20.3], [10.314, 7.638, 23.997], [5.069, 4.136, 23.995], [2.625, 7.638, 23.946], [6.888, 7.287, 14.495], [3.005, 3.697, 15.895], [9.162, 9.385, 23.565], [2.659, 5.889, 21.989], [0.131, 2.388, 22.176], [5.378, 9.388, 22.177], [4.034, 3.992, 19.938], [9.164, 2.386, 23.566], [2.494, 5.641, 16.141], [0.305, 0.848, 18.51], [5.065, 0.637, 23.997], [3.027, 2.363, 19.911], [7.872, 0.638, 23.93], [10.312, 0.636, 23.994], [2.706, 9.483, 19.855], [7.0, 9.605, 18.221], [7.875, 4.139, 23.943], [6.799, 7.746, 20.402], [6.495, 0.637, 22.465], [7.906, 2.394, 21.982], [5.062, 7.543, 17.5], [0.134, 5.888, 22.181], [10.316, 4.135, 23.996], [1.606, 2.501, 18.345], [1.248, 0.637, 22.472], [9.163, 5.884, 23.568], [3.132, 6.934, 11.673], [9.445, 2.556, 17.831], [6.498, 7.637, 22.464], [9.696, 5.797, 18.227], [2.949, 5.629, 19.921], [1.253, 9.539, 18.393], [1.446, 4.085, 20.359], [2.657, 2.383, 21.99], [0.42, 7.436, 18.264], [5.379, 2.388, 22.177], [7.928, 2.477, 19.752], [1.988, 7.542, 16.798], [0.899, 0.916, 16.52], [7.841, 5.959, 19.624], [9.191, 0.588, 19.627], [10.244, 6.704, 13.724], [9.932, 8.404, 16.752], [1.139, 8.946, 13.742], [1.478, 0.703, 20.27], [8.185, 6.693, 13.283], [4.305, 2.583, 9.57], [8.101, 2.012, 16.201], [4.747, 6.793, 13.713], [1.779, 5.469, 18.2], [9.421, 8.006, 19.555], [1.424, 7.34, 12.986], [9.483, 2.86, 15.014], [8.43, 0.304, 16.004], [5.393, 0.327, 13.997], [1.286, 9.358, 15.852], [0.635, 6.636, 11.314], [7.8, 8.567, 16.336], [4.417, 6.364, 15.976], [10.115, 4.408, 14.175], [6.92, 6.97, 17.614], [9.194, 4.972, 12.253]]}, "structure_after_r2SCAN": {"cell_angstrom": [10.5, 10.5, 29.0], "elements": "O O O O O O O O Si O Si O O O Si O Si O O Si O Si O O Si Si Si O O O Si O O O Si O Si O O O Si O O O O O O O O Si Si Si Si O Si O O O O Si O O Si O Si O Si O O O Si Si Hf O O Hf Hf O O O O Hf O O O O O Hf O Hf O O O O Hf O O Hf O Hf O Hf O O O O O O Hf O O O O Hf Hf Hf O Hf O O Hf O O O Hf O Hf O O O Hf Hf O O Hf O Hf O O O Hf O Hf O O Y O O O O O Nb O Nb Y O O Nb O O O Y O Y O Nb O O", "tags": "001010101101101100101000000111100101010101101000101000101111001110101011212122221212212111121121211212122211222212112122112122122122112111121211111111111111111111111111", "positions_angstrom": [[5.346, 7.885, 5.322], [6.791, 5.822, 5.722], [6.41, 7.728, 9.643], [0.037, 2.566, 6.538], [6.491, 6.342, 11.979], [3.437, 4.273, 7.956], [8.617, 6.984, 10.814], [1.665, 0.792, 5.569], [2.528, 0.255, 11.041], [7.765, 9.815, 10.419], [1.586, 2.216, 6.332], [7.217, 5.11, 9.666], [1.374, 0.581, 9.907], [2.336, 8.826, 7.068], [7.764, 0.561, 9.347], [10.431, 2.384, 11.224], [7.77, 0.373, 6.17], [4.191, 5.452, 5.698], [6.55, 1.456, 9.876], [1.474, 7.513, 7.544], [2.248, 1.511, 12.087], [8.383, 5.905, 5.992], [7.542, 0.557, 7.766], [5.347, 9.317, 7.518], [9.937, 8.491, 5.782], [5.214, 8.133, 8.633], [2.143, 9.734, 5.707], [5.424, 9.293, 15.788], [2.188, 9.143, 11.225], [3.988, 8.469, 9.55], [10.391, 0.951, 10.495], [5.153, 6.782, 7.717], [8.458, 3.424, 7.857], [1.184, 3.931, 12.796], [2.932, 2.97, 8.771], [4.122, 0.372, 10.742], [5.375, 6.476, 6.12], [3.285, 0.326, 15.262], [8.534, 5.994, 7.617], [0.593, 4.876, 15.604], [9.028, 3.075, 6.359], [5.522, 2.286, 12.029], [9.876, 4.947, 9.597], [8.937, 9.77, 5.871], [7.701, 0.783, 12.599], [9.098, 7.178, 5.245], [3.725, 9.862, 5.266], [1.899, 6.135, 6.765], [9.288, 1.104, 9.354], [8.52, 4.809, 8.727], [8.424, 9.977, 11.931], [2.922, 4.879, 6.526], [5.168, 9.394, 5.889], [10.449, 7.977, 7.236], [6.369, 1.5, 13.2], [0.84, 8.941, 5.002], [6.751, 2.405, 14.5], [9.968, 10.346, 11.594], [8.397, 8.716, 12.93], [4.485, 9.906, 14.62], [6.382, 10.398, 5.456], [2.355, 1.893, 7.718], [2.745, 7.85, 10.334], [2.034, 3.373, 10.113], [5.118, 1.673, 10.56], [8.192, 1.866, 5.662], [1.425, 2.889, 11.58], [2.261, 3.598, 5.734], [1.788, 7.333, 9.116], [8.988, 4.465, 5.507], [9.823, 5.843, 10.939], [7.069, 6.527, 10.464], [3.859, 2.552, 23.198], [4.316, 6.778, 18.723], [2.57, 4.305, 23.568], [7.966, 9.494, 19.554], [1.194, 4.304, 22.099], [0.071, 9.554, 21.802], [7.851, 6.047, 21.608], [7.846, 9.549, 21.607], [3.857, 8.727, 13.726], [3.856, 9.552, 23.199], [2.455, 6.325, 13.984], [5.324, 6.053, 21.801], [5.01, 7.802, 23.62], [6.727, 4.199, 19.875], [2.598, 9.552, 21.616], [2.676, 2.092, 16.178], [4.171, 9.412, 18.197], [0.135, 4.292, 18.252], [8.423, 5.368, 14.51], [7.816, 7.8, 23.56], [3.991, 0.778, 19.879], [3.992, 1.884, 17.623], [1.193, 7.805, 22.1], [9.279, 4.061, 19.636], [2.565, 0.802, 23.57], [5.398, 0.59, 18.346], [1.72, 7.771, 19.781], [3.861, 6.052, 23.196], [6.865, 2.111, 17.542], [6.445, 4.303, 22.094], [6.638, 0.867, 19.952], [10.256, 7.804, 23.624], [5.012, 4.302, 23.621], [2.568, 7.805, 23.572], [6.81, 7.312, 14.334], [3.097, 3.85, 15.563], [9.104, 9.552, 23.191], [2.601, 6.056, 21.615], [0.074, 2.554, 21.802], [5.32, 9.554, 21.804], [3.996, 4.143, 19.568], [9.106, 2.553, 23.192], [2.535, 5.768, 15.954], [0.258, 1.025, 18.138], [5.007, 0.803, 23.623], [2.961, 2.537, 19.548], [7.814, 0.805, 23.556], [10.254, 0.803, 23.62], [2.654, 9.658, 19.496], [6.891, 9.727, 17.858], [7.817, 4.305, 23.569], [6.732, 7.917, 20.019], [6.437, 0.804, 22.091], [7.848, 2.561, 21.608], [5.132, 7.73, 17.259], [0.077, 6.055, 21.807], [10.259, 4.301, 23.622], [1.574, 2.679, 17.954], [1.191, 0.804, 22.098], [9.106, 6.051, 23.194], [3.161, 6.902, 11.573], [9.411, 2.728, 17.416], [6.44, 7.804, 22.09], [9.676, 5.992, 17.891], [2.928, 5.783, 19.596], [1.229, 9.73, 18.019], [1.4, 4.233, 19.982], [2.599, 2.55, 21.616], [0.384, 7.614, 17.947], [5.322, 2.554, 21.803], [7.87, 2.652, 19.422], [1.897, 7.676, 16.463], [0.86, 1.106, 16.152], [7.836, 6.134, 19.26], [9.122, 0.756, 19.21], [10.278, 6.709, 13.65], [9.885, 8.604, 16.45], [0.991, 9.035, 13.534], [1.413, 0.886, 19.894], [8.17, 6.714, 13.232], [4.323, 2.548, 9.485], [8.048, 2.158, 15.952], [4.693, 6.817, 13.521], [1.766, 5.642, 17.912], [9.384, 8.205, 19.229], [1.413, 7.43, 12.863], [9.4, 2.938, 14.668], [8.392, 0.455, 15.752], [5.405, 0.316, 13.673], [1.249, 9.542, 15.576], [0.628, 6.693, 11.23], [7.792, 8.742, 15.985], [4.416, 6.525, 15.779], [10.174, 4.486, 14.055], [6.978, 7.108, 17.302], [9.195, 5.002, 12.176]]}, "run_times": ["melt and quench of 2 cells with the learned potential PET-MAD, 64 runs (168 atoms): 2,430 to 6,181 s each on 4 vCPUs (AMD EPYC, Intel Xeon).", "r²SCAN relaxation, 128 runs (168 atoms): 105 to 1,023 s each on 16 vCPUs (AMD EPYC, Intel Xeon).", "HSE06 single point, 4 runs (168 atoms): 433 to 1,474 s each on 16 vCPUs (AMD EPYC, Intel Xeon)."]}